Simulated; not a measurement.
{"formula": "TmCoC", "space_group": "P4_2/mmc", "property": "magnetic moments under pressure", "method": {"name": "r²SCAN, from cells of slightly less and more volume with the shape and atoms relaxed, at 0 K", "program": "our DFT code", "known_error": "In our tests of r²SCAN on three strongly magnetic metals, the net moment's fall with pressure was within 12% of the measured one in two of them, but three times too small in YFe₂, and in 29 crystals whose d ln m/d ln V was 1 or more, another meta-GGA found no magnetic order in half, and typically differed by a factor of two in the rest; none of those tests used our PAW files with 4f in the core."}, "notes": ["The remaining notes are on the crystal's structure and ground state.", "Tm is calculated as trivalent, with its 4f electrons held in the core, so their moment and levels are left out. Its PAW file is pslibrary's, regenerated with an added f projector that was set by agreement with VASP.", "r²SCAN can give a metal moments that are too large, or that the real one lacks, and can choose the wrong order."], "structure": {"cell": {"a": 3.605, "c": 6.714}, "sites": [["Tm", "2e", 0, 0, 0.25], ["Co", "2b", 0.5, 0.5, 0], ["C", "2c", 0, 0.5, 0]], "relaxed_in": "r²SCAN", "starting_structure": "a calculated one from the Materials Project"}, "values": {"log_moment_slope_with_log_volume": 1.3, "hydrostatic_bulk_modulus_GPa": 141}, "ground_state": {"method": "r²SCAN", "program": "our DFT code", "energy_above_hull_meV_per_atom": 0, "magnetic_order_without_4f_moments": "antiferromagnetic"}, "notes_on_the_results": {"notes": ["With 2% less and more volume (steps of 0.02 in ln V), and the shape and atoms relaxed, in the same magnetic order, the pressure changes by +2.94 and −2.72 GPa, which is a bulk modulus of 141 GPa. Each 1% of volume changes a by 0.27% and c by 0.46%.", "The integral of the spin density's size, which is 0.57 μB per atom, changes by −2.65% when squeezed and by +2.56% when stretched, so d ln m/d ln V is 1.30."]}, "run_times": {"this_property": ["Our DFT code, r²SCAN relaxation in a fixed cell, 5 runs (24 atoms, 245 k-points, spin-polarised): from 27 s (2 steps) to 70 s (3 steps) on 16 vCPUs, summing to 4.3 min."]}}